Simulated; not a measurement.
{"formula": "Cs2TeO2F4", "space_group": "C2/m", "property": "Bader charges", "method": {"name": "r²SCAN, with Bader's analysis of the density", "program": "our DFT code", "known_error": "In our tests on over 100 crystals, our DFT code's and VASP's mean charges of an element differed by 0.01 e in the median, and by about 0.3 e at most, in perchlorates, where our DFT code's match a calculation with all the electrons."}, "notes": ["A Bader charge is not an oxidation state: in a salt it's usually smaller, and in an alloy it also counts how the atoms share the space.", "Our own script averages the atoms' charges, and gives any maximum of the density on a bond between two like atoms of a non-metal or metalloid to those atoms.", "The values leave out spin–orbit coupling.", "The remaining notes are on the crystal's structure and ground state.", "The gap in r²SCAN is typically 20 to 30% too narrow, by our tests."], "structure": {"cell": {"a": 10.972, "b": 6.29, "c": 5.059, "beta": 92.74}, "sites": [["Cs", "4i", 0.3234, 0, 0.6924], ["Te", "2a", 0, 0, 0], ["O", "4i", 0.1433, 0, 0.19], ["F", "8j", 0.0637, 0.2249, 0.7773]], "relaxed_in": "r²SCAN", "starting_structure": "a calculated one, made by putting other elements into a structure from the Materials Project or the Crystallography Open Database and relaxing it with the learned potential PET-OMat"}, "values": {"mean_charges_e": {"Cs": 0.93, "Te": 3.5, "O": -1.17, "F": -0.75}, "mean_basin_volumes_Å3": {"Cs": 34.0, "Te": 8.6, "O": 17.6, "F": 15.6}}, "ground_state": {"method": "r²SCAN", "program": "our DFT code", "energy_above_hull_meV_per_atom": 0, "magnetic_order": "none"}, "run_times": {"this_property": ["Our DFT code, r²SCAN single point with Bader charges (9 atoms, 240 k-points): 19 s on 4 vCPUs (Intel Xeon)."]}}